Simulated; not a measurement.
{"formula": "BiB2O4F", "space_group": "P3_2", "property": "point defect", "of": {"defect": "F vacancy"}, "method": {"name": "HSE06 supercell at one k-point, with the atoms held where r²SCAN left them after a search in PBEsol, and corrected for its size", "program": "VASP 6.6.1, with our DFT code for the band gap and the permittivities, and pydefect 0.10.1 for the correction", "known_error": "Seven anion vacancies' levels were 0.5 eV from measured ones on average."}, "notes": ["Charges from +1 to −3 were calculated, in a supercell of 72 atoms whose images lie 9.3 Å apart. There, at one mean-value k-point, away from Γ, VASP relaxed ten defect structures with PBEsol, and then, with r²SCAN, the best at each charge that the defect held. A relaxation stops, often at its first step in the second functional, once it is predicted to gain under 4 meV more in the first or 8 meV in the second, and that gain is counted. One that runs out of steps may have up to 50 meV left. The size correction (after Kumagai and Oba) uses a static permittivity of 12.3 to 14.9 by axis.", "A charge more negative than −1 would be unusual for this defect, and isn't counted.", "Only the nearest neighbours are listed, so longer bonds may be left out.", "In such a compound of Bi, HSE06's gap may be too wide as well as too narrow, and the levels' depths err with it.", "The remaining notes are on the crystal's structure and ground state.", "With spin–orbit coupling a gap in r²SCAN is usually too narrow, so it needn't be nearer the real one than the gap without."], "caution": "Some of these results are doubtful; see the notes after them.", "structure": {"cell": {"a": 6.722, "c": 6.47}, "sites": [["Bi", "3a", 0.0393, 0.4331, 0], ["B", "3a", 0.017, 0.3965, 0.4506], ["B", "3a", 0.0237, 0.9035, 0.0018], ["O", "3a", 0.0375, 0.0946, 0.886], ["O", "3a", 0.149, 0.5914, 0.3149], ["O", "3a", 0.1529, 0.3528, 0.6007], ["O", "3a", 0.3108, 0.1089, 0.6404], ["F", "3a", 0.5763, 0.1445, 0.9025]], "relaxed_in": "r²SCAN", "starting_structure": "a measured one from the Crystallography Open Database"}, "values": {"host_band_gap_eV": 5.95, "stable_charges": null, "transition_levels": [{"charges": "+1/-1", "above_valence_band_eV": null, "below_conduction_band_eV": null}]}, "ground_state": {"method": "r²SCAN", "program": "our DFT code", "energy_above_hull_meV_per_atom": 0, "magnetic_order": "none"}, "notes_on_the_results": {"notes": ["VASP then ran HSE06 on five of the defect's structures and on the perfect cell, with the atoms held. Those are the states that were stable in r²SCAN or might become so, and the hybrid hasn't tested any other charge. The valence-band top is the perfect cell's highest level, moved by r²SCAN's step from its k-point to the true top, and the gap of 6.0 eV is HSE06's by our DFT code. These values leave out spin–orbit coupling, which narrows the ground state's gap by 0.91 eV.", "The study in r²SCAN has these doubts. At a charge of −1, but for the move of the conduction-band bottom to HSE06's, electrons are bound hardly more deeply than in the perfect crystal, if at all, and may lie on the host. So that charge isn't counted. At a charge of −3, but for the move of the conduction-band bottom to HSE06's, electrons are bound hardly more deeply than in the perfect crystal, if at all, and may lie on the host. So that charge isn't counted. Whether a charge more negative than +1 is stable isn't known, since that turns on an energy that this method can't give. The hybrid ran only on its structures, so a level beside a charge of −1 and −3 isn't settled here either.", "As the Fermi level rises through the gap, the defect's charge seems to go from +1 to −1, then −3. (+1/−1) isn't settled, and came out 4.60 eV above the valence-band top and 1.35 eV below the conduction-band bottom. It takes more than one electron at once (negative U), and there the charge 0 lies 0.23 eV higher. (−1/−3) isn't settled, and came out 4.92 eV above the valence-band top and 1.03 eV below the conduction-band bottom. It takes more than one electron at once, but there the charge −2 lies 0.09 eV higher, so near that a negative U isn't shown.", "Counting from the valence-band top, the study from r²SCAN's energies, in the same gap, has (+1/−1) at 4.58 eV; (−1/−3) at 4.97 eV. Not all of that study's levels are settled.", "At a charge of +1, its nearest B (at first 1.44 Å away) moves about 0.4 Å outwards. At a charge of −1, its nearest B (at first 1.44 Å away) moves about 0.45 Å outwards. At a charge of −3, one Bi atom nearby moves 1.7 Å towards the site, and then has 1 B at 2.55 Å, 4 O at 2.55 to 3.05 Å, 2 F at 2.74 to 2.93 Å and 1 Bi at 3.10 Å.", "At a charge of −3 the defect has more electrons than its kind usually holds. The extra electrons may be trapped on the host's atoms beside it, and no run shows whether they would be lower if trapped far away.", "The remaining notes are on the crystal's structure and ground state.", "Without spin–orbit coupling, a wide gap in r²SCAN of an oxide of Bi is typically within about 10% of the measured edge of absorption."]}, "run_times": {"this_property": ["Our DFT code, r²SCAN single point (24 atoms, 4×4×4 k-mesh): 18 s on 4 vCPUs (AMD EPYC).", "Our DFT code, HSE06 single point with band energies (24 atoms, 3×3×3 k-mesh, bands at 4 k-points): 93 s on 16 vCPUs (AMD EPYC).", "Our DFT code, r²SCAN single point with band energies (24 atoms, 96 k-points, bands at 4 k-points): 23 s on 4 vCPUs (AMD EPYC).", "Our DFT code, r²SCAN DFPT Γ-point phonons, permittivity and Born charges with their ground state (24 atoms, 4×4×4 k-mesh, further k-points of its own for the field's response): 48 s on 16 vCPUs (AMD EPYC).", "pydefect, finite-size charge corrections, 15 runs: 2 to 4 s each on 4 vCPUs (AMD EPYC), summing to 40 s.", "Its runs, timed or not, include those on the perfect crystal, and the semilocal search for the defect's structures."]}}